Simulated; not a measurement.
{"formula": "BiOF", "space_group": "Pbcm", "property": "band gap", "method": {"name": "HSE06, without phonons or spin–orbit coupling, but for the values that name the coupling", "program": "dft", "known_error": "In our tests on 56 compounds of Tl, Pb or Bi, HSE06 without spin–orbit coupling missed the measured gap by 0.5 eV on average, and was usually too wide."}, "notes": ["The change that spin–orbit coupling makes to the gap is from HSE06 made self-consistent with it.", "In our tests on 16 gaps under 4 eV, HSE06 with the coupling was 0.2 eV narrower than measured on average, and it can be 1 eV narrower in an ionic crystal.", "Coordinates of k are in the reciprocal axes of the conventional cell."], "values": {"band_gap_eV": 4.41, "gap_type": "direct", "valence_top_at": "zone-boundary point k = (0.5, 0, 0)", "conduction_bottom_at": "zone-boundary point k = (0.5, 0, 0)", "least_direct_gap_eV": 4.41, "band_gap_with_spin_orbit_eV": 3.95, "least_direct_gap_with_spin_orbit_eV": 3.95}, "measured": ["Measured on BiOF (P4/nmm): band gap 3.64 eV.", "Measured on BiOF (P4/nmm): band gap 3.6 eV (direct).", "Measured on BiOF (P4/nmm): band gap 3.4 eV.", "Measured on BiOF (P4/nmm): optical gap 3.67 eV (from a Tauc plot for an indirect gap, at an unstated temperature, by diffuse reflectance, on a powder)."], "structure": {"cell": {"a": 6.221, "b": 5.353, "c": 5.312}, "sites": [["Bi", "4d", 0.2064, 0.0156, 0.25], ["O", "4c", 0.9963, 0.25, 0], ["F", "4d", 0.3505, 0.4518, 0.25]], "relaxed_in": "r²SCAN", "starting_structure": "a calculated one from the Materials Project"}, "ground_state": {"method": "r²SCAN", "program": "dft", "energy_above_hull_meV_per_atom": 0, "band_gap_eV": 3.67, "band_gap_with_spin_orbit_eV": 3.21, "magnetic_order": "none"}, "notes_on_the_results": {"notes": ["The remaining notes are on the crystal's structure and ground state.", "The crystal's relaxation began in space group P2_1/c with 12 atoms in the primitive cell, and ended within 0.03 Å of the higher symmetry of space group Pbcm."]}, "run_times": {"this_property": ["HSE06 single point with band energies, 2 runs (12 atoms): 11 s (24 k-points, bands at 1 k-point) and 21 s (36 k-points, bands at 5 k-points) on 16 vCPUs (Intel Xeon).", "HSE06+SOC single point with band energies (12 atoms, 24 k-points, bands at 1 k-point): 75 s on 16 vCPUs (Intel Xeon).", "Together these used 29 vCPU-minutes."]}}